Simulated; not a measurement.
{"formula": "NaGaBr4", "space_group": "Pnma", "property": "infrared spectrum", "method": {"name": "r²SCAN+rVV10, from the harmonic vibrations at Γ and the Born charges, with the response to a field in r²SCAN", "program": "dft", "known_error": "In our tests of r²SCAN on 200 measured infrared and Raman lines of 41 crystals, half of the frequencies were within 1.6% and nine in ten within 7%, soft ones worst, but no intensity was compared with a measurement."}, "notes": ["By symmetry, the optical modes are 11Ag + 7B1g + 11B2g + 7B3g, seen in Raman spectra alone; 10B1u + 6B2u + 10B3u, seen in infrared spectra alone; and 7Au, seen in neither.", "Only a few kinds of bond are examined in naming a mode's motion, so it may also stretch others.", "The lines are at their harmonic, transverse frequencies. Stability away from Γ wasn't calculated. Intensities are areas, averaged over directions and for a mole of the formula as it's written. A relative one has the largest as 100, and is null where symmetry forbids the line. Brackets give the direction of the field that is absorbed. Only the main shares of the kinetic energy are given.", "The remaining notes are on the crystal's structure and ground state.", "The gap of a halide in r²SCAN+rVV10 is typically 25 to 35% too narrow, by our tests."], "caution": "Some of these results are doubtful; see the notes after them.", "structure": {"cell": {"a": 13.708, "b": 7.376, "c": 7.336}, "sites": [["Na", "4c", 0.153, 0.25, 0.0503], ["Ga", "4c", 0.3992, 0.25, 0.2972], ["Br", "4c", 0.037, 0.25, 0.3854], ["Br", "4c", 0.4476, 0.25, 0.6034], ["Br", "8d", 0.2008, 0.4987, 0.7346]], "relaxed_in": "r²SCAN+rVV10", "starting_structure": "a calculated one from the Materials Project"}, "values": {"infrared_active_lines": 26, "strongest_line_cm-1": 255, "its_intensity_km_per_mol": 120, "total_intensity_km_per_mol": 542, "highest_polar_longitudinal_frequency_cm-1": 304, "lines": [{"frequency_cm-1": 15, "symmetry": "B3g", "relative_intensity": null, "raman_active": true, "kinetic_energy": "Br 66%, Na 29%"}, {"frequency_cm-1": 18, "symmetry": "Au", "relative_intensity": null, "raman_active": false, "kinetic_energy": "Br 85%", "motion": "shifts GaBr₄ groups"}, {"frequency_cm-1": 24, "symmetry": "B2u (∥ b)", "relative_intensity": 11, "raman_active": false, "kinetic_energy": "Br 78%, Na 22%", "motion": "turns GaBr₄ groups"}, {"frequency_cm-1": 24, "symmetry": "B1g", "relative_intensity": null, "raman_active": true, "kinetic_energy": "Br 94%", "motion": "turns GaBr₄ groups"}, {"frequency_cm-1": 28, "symmetry": "Au", "relative_intensity": null, "raman_active": false, "kinetic_energy": "Br 95%", "motion": "turns GaBr₄ groups"}, {"frequency_cm-1": 30, "symmetry": "Ag", "relative_intensity": null, "raman_active": true, "kinetic_energy": "Br 88%", "motion": "turns GaBr₄ groups"}, {"frequency_cm-1": 35, "symmetry": "B3g", "relative_intensity": null, "raman_active": true, "kinetic_energy": "Br 85%", "motion": "shifts GaBr₄ groups"}, {"frequency_cm-1": 35, "symmetry": "B3u (∥ a)", "relative_intensity": 0, "raman_active": false, "kinetic_energy": "Br 76%, Ga 20%", "motion": "shifts GaBr₄ groups"}, {"frequency_cm-1": 37, "symmetry": "B1g", "relative_intensity": null, "raman_active": true, "kinetic_energy": "Br 75%, Ga 25%", "motion": "shifts GaBr₄ groups"}, {"frequency_cm-1": 41, "symmetry": "Ag", "relative_intensity": null, "raman_active": true, "kinetic_energy": "Br 71%, Ga 24%", "motion": "shifts GaBr₄ groups"}, {"frequency_cm-1": 42, "symmetry": "B1u (∥ c)", "relative_intensity": 0, "raman_active": false, "kinetic_energy": "Br 81%, Ga 16%", "motion": "shifts GaBr₄ groups"}, {"frequency_cm-1": 42, "symmetry": "B3g", "relative_intensity": null, "raman_active": true, "kinetic_energy": "Br 95%", "motion": "turns GaBr₄ groups"}, {"frequency_cm-1": 45, "symmetry": "B2u (∥ b)", "relative_intensity": 0, "raman_active": false, "kinetic_energy": "Br 100%", "motion": "turns GaBr₄ groups"}, {"frequency_cm-1": 46, "symmetry": "B2g", "relative_intensity": null, "raman_active": true, "kinetic_energy": "Br 80%"}, {"frequency_cm-1": 48, "symmetry": "Ag", "relative_intensity": null, "raman_active": true, "kinetic_energy": "Br 78%, Ga 17%", "motion": "shifts GaBr₄ groups"}, {"frequency_cm-1": 49, "symmetry": "B2g", "relative_intensity": null, "raman_active": true, "kinetic_energy": "Br 75%, Ga 25%", "motion": "shifts GaBr₄ groups"}, {"frequency_cm-1": 51, "symmetry": "Au", "relative_intensity": null, "raman_active": false, "kinetic_energy": "Br 95%", "motion": "turns GaBr₄ groups"}, {"frequency_cm-1": 52, "symmetry": "B1u (∥ c)", "relative_intensity": 1, "raman_active": false, "kinetic_energy": "Br 94%", "motion": "turns GaBr₄ groups"}, {"frequency_cm-1": 53, "symmetry": "B1g", "relative_intensity": null, "raman_active": true, "kinetic_energy": "Br 100%", "motion": "turns GaBr₄ groups"}, {"frequency_cm-1": 59, "symmetry": "B3u (∥ a)", "relative_intensity": 0, "raman_active": false, "kinetic_energy": "Br 94%", "motion": "turns GaBr₄ groups"}, {"frequency_cm-1": 61, "symmetry": "B2g", "relative_intensity": null, "raman_active": true, "kinetic_energy": "Br 85%"}, {"frequency_cm-1": 65, "symmetry": "Au", "relative_intensity": null, "raman_active": false, "kinetic_energy": "Br 97%", "motion": "bends GaBr₄ groups"}, {"frequency_cm-1": 69, "symmetry": "B1g", "relative_intensity": null, "raman_active": true, "kinetic_energy": "Br 95%", "motion": "bends GaBr₄ groups"}, {"frequency_cm-1": 74, "symmetry": "B2u (∥ b)", "relative_intensity": 4, "raman_active": false, "kinetic_energy": "Br 88%", "motion": "bends GaBr₄ groups"}, {"frequency_cm-1": 77, "symmetry": "B3g", "relative_intensity": null, "raman_active": true, "kinetic_energy": "Br 90%", "motion": "bends GaBr₄ groups"}, {"frequency_cm-1": 80, "symmetry": "B2g", "relative_intensity": null, "raman_active": true, "kinetic_energy": "Br 87%", "motion": "bends GaBr₄ groups"}, {"frequency_cm-1": 81, "symmetry": "Au", "relative_intensity": null, "raman_active": false, "kinetic_energy": "Br 50%, Na 37%", "motion": "bends GaBr₄ groups"}, {"frequency_cm-1": 82, "symmetry": "B1g", "relative_intensity": null, "raman_active": true, "kinetic_energy": "Br 50%, Na 42%"}, {"frequency_cm-1": 83, "symmetry": "Ag", "relative_intensity": null, "raman_active": true, "kinetic_energy": "Br 89%", "motion": "bends GaBr₄ groups"}, {"frequency_cm-1": 86, "symmetry": "B1u (∥ c)", "relative_intensity": 0, "raman_active": false, "kinetic_energy": "Br 88%", "motion": "bends GaBr₄ groups"}, {"frequency_cm-1": 91, "symmetry": "B3u (∥ a)", "relative_intensity": 0, "raman_active": false, "kinetic_energy": "Br 80%", "motion": "bends GaBr₄ groups"}, {"frequency_cm-1": 91, "symmetry": "B2u (∥ b)", "relative_intensity": 0, "raman_active": false, "kinetic_energy": "Br 64%, Ga 23%", "motion": "bends GaBr₄ groups"}, {"frequency_cm-1": 93, "symmetry": "B1u (∥ c)", "relative_intensity": 0, "raman_active": false, "kinetic_energy": "Br 63%, Ga 22%, Na 16%", "motion": "bends GaBr₄ groups"}, {"frequency_cm-1": 97, "symmetry": "Ag", "relative_intensity": null, "raman_active": true, "kinetic_energy": "Br 81%, Ga 16%", "motion": "bends GaBr₄ groups"}, {"frequency_cm-1": 97, "symmetry": "B3g", "relative_intensity": null, "raman_active": true, "kinetic_energy": "Br 67%, Ga 17%, Na 16%", "motion": "bends GaBr₄ groups"}, {"frequency_cm-1": 101, "symmetry": "B2g", "relative_intensity": null, "raman_active": true, "kinetic_energy": "Br 87%", "motion": "bends GaBr₄ groups"}, {"frequency_cm-1": 107, "symmetry": "B3u (∥ a)", "relative_intensity": 4, "raman_active": false, "kinetic_energy": "Br 91%", "motion": "bends GaBr₄ groups"}, {"frequency_cm-1": 111, "symmetry": "B3g", "relative_intensity": null, "raman_active": true, "kinetic_energy": "Br 55%, Na 44%"}, {"frequency_cm-1": 111, "symmetry": "B2u (∥ b)", "relative_intensity": 41, "raman_active": false, "kinetic_energy": "Br 53%, Na 46%"}, {"frequency_cm-1": 112, "symmetry": "B1u (∥ c)", "relative_intensity": 1, "raman_active": false, "kinetic_energy": "Br 76%, Ga 16%", "motion": "bends GaBr₄ groups"}, {"frequency_cm-1": 113, "symmetry": "Au", "relative_intensity": null, "raman_active": false, "kinetic_energy": "Na 56%, Br 40%"}, {"frequency_cm-1": 113, "symmetry": "B3u (∥ a)", "relative_intensity": 2, "raman_active": false, "kinetic_energy": "Br 73%, Ga 18%", "motion": "bends GaBr₄ groups"}, {"frequency_cm-1": 114, "symmetry": "B1g", "relative_intensity": null, "raman_active": true, "kinetic_energy": "Na 49%, Br 46%"}, {"frequency_cm-1": 116, "symmetry": "Ag", "relative_intensity": null, "raman_active": true, "kinetic_energy": "Br 82%", "motion": "bends GaBr₄ groups"}, {"frequency_cm-1": 121, "symmetry": "B2g", "relative_intensity": null, "raman_active": true, "kinetic_energy": "Br 83%", "motion": "bends GaBr₄ groups"}, {"frequency_cm-1": 134, "symmetry": "Ag", "relative_intensity": null, "raman_active": true, "kinetic_energy": "Na 85%, Br 15%"}, {"frequency_cm-1": 134, "symmetry": "B3u (∥ a)", "relative_intensity": 73, "raman_active": false, "kinetic_energy": "Na 91%"}, {"frequency_cm-1": 140, "symmetry": "B1u (∥ c)", "relative_intensity": 20, "raman_active": false, "kinetic_energy": "Na 76%, Br 24%"}, {"frequency_cm-1": 148, "symmetry": "B2g", "relative_intensity": null, "raman_active": true, "kinetic_energy": "Na 94%"}, {"frequency_cm-1": 155, "symmetry": "Ag", "relative_intensity": null, "raman_active": true, "kinetic_energy": "Na 79%, Br 21%"}, {"frequency_cm-1": 156, "symmetry": "B2g", "relative_intensity": null, "raman_active": true, "kinetic_energy": "Na 78%, Br 22%"}, {"frequency_cm-1": 160, "symmetry": "B3u (∥ a)", "relative_intensity": 7, "raman_active": false, "kinetic_energy": "Na 77%, Br 23%"}, {"frequency_cm-1": 164, "symmetry": "B1u (∥ c)", "relative_intensity": 22, "raman_active": false, "kinetic_energy": "Na 79%, Br 21%"}, {"frequency_cm-1": 206, "symmetry": "Ag", "relative_intensity": null, "raman_active": true, "kinetic_energy": "Br 100%", "motion": "stretches Ga–Br symmetrically"}, {"frequency_cm-1": 207, "symmetry": "B2g", "relative_intensity": null, "raman_active": true, "kinetic_energy": "Br 100%", "motion": "stretches Ga–Br symmetrically"}, {"frequency_cm-1": 207, "symmetry": "B1u (∥ c)", "relative_intensity": 0, "raman_active": false, "kinetic_energy": "Br 100%", "motion": "stretches Ga–Br symmetrically"}, {"frequency_cm-1": 207, "symmetry": "B3u (∥ a)", "relative_intensity": 0, "raman_active": false, "kinetic_energy": "Br 100%", "motion": "stretches Ga–Br symmetrically"}, {"frequency_cm-1": 254, "symmetry": "B3g", "relative_intensity": null, "raman_active": true, "kinetic_energy": "Ga 58%, Br 42%", "motion": "stretches Ga–Br antisymmetrically"}, {"frequency_cm-1": 255, "symmetry": "B2u (∥ b)", "relative_intensity": 100, "raman_active": false, "kinetic_energy": "Ga 59%, Br 41%", "motion": "stretches Ga–Br antisymmetrically"}, {"frequency_cm-1": 263, "symmetry": "B1g", "relative_intensity": null, "raman_active": true, "kinetic_energy": "Ga 59%, Br 39%", "motion": "stretches Ga–Br antisymmetrically"}, {"frequency_cm-1": 265, "symmetry": "Au", "relative_intensity": null, "raman_active": false, "kinetic_energy": "Ga 60%, Br 38%", "motion": "stretches Ga–Br antisymmetrically"}, {"frequency_cm-1": 275, "symmetry": "B1u (∥ c)", "relative_intensity": 86, "raman_active": false, "kinetic_energy": "Ga 60%, Br 40%", "motion": "stretches Ga–Br antisymmetrically"}, {"frequency_cm-1": 279, "symmetry": "Ag", "relative_intensity": null, "raman_active": true, "kinetic_energy": "Ga 60%, Br 39%", "motion": "stretches Ga–Br antisymmetrically"}, {"frequency_cm-1": 279, "symmetry": "B2g", "relative_intensity": null, "raman_active": true, "kinetic_energy": "Ga 60%, Br 40%", "motion": "stretches Ga–Br antisymmetrically"}, {"frequency_cm-1": 279, "symmetry": "B3u (∥ a)", "relative_intensity": 3, "raman_active": false, "kinetic_energy": "Ga 59%, Br 39%", "motion": "stretches Ga–Br antisymmetrically"}, {"frequency_cm-1": 286, "symmetry": "B3u (∥ a)", "relative_intensity": 75, "raman_active": false, "kinetic_energy": "Ga 60%, Br 39%", "motion": "stretches Ga–Br antisymmetrically"}, {"frequency_cm-1": 290, "symmetry": "Ag", "relative_intensity": null, "raman_active": true, "kinetic_energy": "Ga 61%, Br 37%", "motion": "stretches Ga–Br antisymmetrically"}, {"frequency_cm-1": 295, "symmetry": "B2g", "relative_intensity": null, "raman_active": true, "kinetic_energy": "Ga 61%, Br 37%", "motion": "stretches Ga–Br antisymmetrically"}, {"frequency_cm-1": 302, "symmetry": "B1u (∥ c)", "relative_intensity": 3, "raman_active": false, "kinetic_energy": "Ga 62%, Br 37%", "motion": "stretches Ga–Br antisymmetrically"}]}, "ground_state": {"method": "r²SCAN+rVV10", "program": "dft", "energy_above_hull_meV_per_atom": 0, "magnetic_order": "none"}, "notes_on_the_results": {"notes": ["The second strongest line, at 275 cm⁻¹, is 86% as strong as the strongest, so a small error could make them change places.", "The Born charges, as means over directions and each element's atoms, are 1.16 for Na, 2.37 for Ga and −0.88 for Br. A line's dipole needn't follow from the mean Born charges, since their principal values run from −1.49 to −0.40 for Br.", "The lowest vibration at Γ, at 15 cm⁻¹, is too near zero to tell whether the crystal would distort."]}, "run_times": {"this_property": ["r²SCAN+rVV10 finite-difference Γ-point phonons with their ground state (24 atoms, 18 k-points): 2.1 min on 16 vCPUs (AMD EPYC).", "r²SCAN DFPT permittivity and Born charges with their ground state (24 atoms, 18 k-points, further k-points of its own for the field's response): 37 s on 16 vCPUs (AMD EPYC).", "Together these used 43 vCPU-minutes."]}}